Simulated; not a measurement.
{"formula": "MoCr10C3", "space_group": "Fm-3m", "property": "orbital make-up of the electronic states", "method": {"name": "r²SCAN, with Löwdin's projections of the states", "program": "our DFT code", "known_error": "In our tests on 61 crystals, our DFT code and VASP agreed within 0.05 eV on a centre and 1 point on a share nine times in ten, but another choice of orbitals often changes a share by 10 to 60% of itself, and typically moves a centre by 0.1 eV, or by 0.3 for an early metal's d and 0.7 for a metal's p."}, "notes": ["Our DFT code projects the states on free atoms' orbitals, made orthogonal by Löwdin's method, and our own script averages over energy, so counts and shares are approximate.", "A shell's centre is the mean energy of the middle 80% of its filled states, over all its element's atoms, and its marks are the means around their 10% and 90% points. Its count includes its share of the bonds, so a formally empty shell has one too.", "Energies are from the Fermi level, and states are counted down to −17 eV. A shell may have gaps between its marks, so its centre is a mean and needn't be a level. Weight in a distant band can pull a mark far out, and the centre too.", "Densities of states are of both spins, and are converged to about 5%, except beside narrow peaks and in dips. Those at the Fermi level are averaged over about 0.1 eV, so beside a steep edge they take in its tail.", "The rest of the states lies in shells that aren't named, such as most elements' outer s, or in no orbital, as between the atoms. Most metals' empty p shells aren't projected on, so their neighbours' counts and shares take in part of that weight.", "The remaining notes are on the crystal's structure and ground state.", "r²SCAN puts the magnetic metals Cr, Fe and Co too low in energy beside many of their compounds, so one that has been made can seem unstable, most of all where that element is among its competing phases.", "r²SCAN can give a metal moments that are too large, or that the real one lacks, and can choose the wrong order."], "caution": "The crystal's structure or ground state is in some doubt; see the notes after the results.", "structure": {"cell": {"a": 10.778}, "sites": [["Mo", "8c", 0.25, 0.25, 0.25], ["Cr", "32f", 0.3848, 0.3848, 0.3848], ["Cr", "48h", 0, 0.1707, 0.1707], ["C", "24e", 0.273, 0, 0]], "relaxed_in": "r²SCAN", "starting_structure": "a calculated one from the Alexandria database"}, "values": {"filled_shells": {"Mo 4d": {"electrons_per_atom": 5.2, "centre_eV": -2.44, "lower_mark_eV": -4.0, "upper_mark_eV": -0.6}, "Cr 3d": {"electrons_per_atom": 5.0, "centre_eV": -2.35, "lower_mark_eV": -5.1, "upper_mark_eV": -0.6}, "C 2p": {"electrons_per_atom": 3.5, "centre_eV": -4.76, "lower_mark_eV": -6.4, "upper_mark_eV": -2.2}}, "states_at_the_fermi_level_per_eV_per_atom": 0.53, "mean_states_per_eV_per_atom_in_ranges_from_the_fermi_level": {"−1.5 to 0 eV": 0.84, "−0.3 to 0 eV": 0.71, "0 to 0.3 eV": 0.54, "0 to 1.5 eV": 0.81}, "shares_at_the_fermi_level_percent": {"Cr 3d": 82, "Mo 4d": 5, "C 2p": 3, "the rest": 10}, "states_at_the_fermi_level_per_eV_per_atom_of_its_element": {"Mo 4d": 0.37, "Cr 3d": 0.6, "C 2p": 0.078}}, "ground_state": {"method": "r²SCAN", "program": "our DFT code", "energy_above_hull_meV_per_atom": 125, "magnetic_order": "antiferromagnetic"}, "notes_on_the_results": {"notes": ["Within 1.5 eV of the Fermi level the density of states, per eV and atom and averaged over about 0.1 eV, is highest (1.06) at the upper end of that range. Within 1.5 eV of the Fermi level it is lowest (0.51) at +0.05 eV.", "The remaining notes are on the crystal's structure and ground state.", "A non-collinear magnetic order, of which none was calculated, is likely to be lower.", "In its magnetic order, a distortion strains the crystal by up to 0.3% and shifts atoms by up to 0.08 Å, which is averaged out in the structure that is given."]}, "run_times": {"this_property": ["Our DFT code, r²SCAN single point with density of states (28 atoms, 252 k-points, 1,452-point k-mesh for the density of states, spin-polarised): 25 min on 16 vCPUs (AMD EPYC)."]}}